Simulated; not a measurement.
{"formula": "Ca2AlVO6", "space_group": "C2/m", "property": "band gap", "method": {"name": "HSE06, without phonons or spin–orbit coupling, but for the values that name the coupling", "program": "dft", "known_error": "In our tests on 25 oxides of early transition metals to which it gave 2 to 4 eV, HSE06 missed the measured gap, mostly an edge of absorption, by 0.4 eV on average, and was usually too wide."}, "notes": ["Coordinates of k are in the reciprocal axes of the conventional cell."], "values": {"band_gap_eV": 2.8, "gap_type": "direct", "valence_top_at": "zone-boundary point k = (1, 0, 0)", "conduction_bottom_at": "zone-boundary point k = (1, 0, 0)", "least_direct_gap_eV": 2.8, "band_gap_with_spin_orbit_eV": 2.8}, "structure": {"cell": {"a": 9.081, "b": 5.256, "c": 5.283, "beta": 125.52}, "sites": [["Ca", "4i", 0.2503, 0, 0.7447], ["Al", "2a", 0, 0, 0], ["V", "2d", 0, 0.5, 0.5], ["O", "4i", 0.2517, 0, 0.1882], ["O", "8j", 0.0335, 0.2509, 0.2851]], "relaxed_in": "r²SCAN", "starting_structure": "a calculated one from the Alexandria database"}, "ground_state": {"method": "r²SCAN", "program": "dft", "energy_above_hull_meV_per_atom": 49, "band_gap_eV": 1.73, "magnetic_order": "none"}, "notes_on_the_results": {"notes": ["The valence bands are as high at a point near k = (0.57, 0, 0), to within 0.01 eV.", "Spin–orbit coupling doesn't change the gap in r²SCAN on this structure, and so is taken not to change HSE06's."]}, "run_times": {"this_property": ["HSE06 single point with band energies (10 atoms, 105 k-points, bands at 6 k-points): 21 s on 16 vCPUs (AMD EPYC).", "r²SCAN+SOC single point with band energies (10 atoms, 96 k-points, with a search for the band edges over many further k-points): 8 s on 16 vCPUs (AMD EPYC).", "Together these used 7.7 vCPU-minutes.", "Of these, the runs added for a study of the band edges with spin–orbit coupling (methods run: r²SCAN+SOC) used 2.1 vCPU-minutes.", "A calculation may also rest on runs that weren't added for it."]}}